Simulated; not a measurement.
{"formula": "BaPt2Ga4", "space_group": "Immm", "property": "Bader charges", "method": {"name": "r²SCAN, with Bader's analysis of the density", "program": "our DFT code", "known_error": "In our tests on over 100 crystals, our DFT code's and VASP's mean charges of an element differed by 0.01 e in the median, and by about 0.3 e at most, in perchlorates, where our DFT code's match a calculation with all the electrons."}, "notes": ["A Bader charge is not an oxidation state: in a salt it's usually smaller, and in an alloy it also counts how the atoms share the space.", "Our own script averages the atoms' charges, and gives any maximum of the density on a bond between two like atoms of a non-metal or metalloid to those atoms.", "Electrons between the atoms, as in an electride, count as an atom's unless the density has a maximum there.", "The values leave out spin–orbit coupling."], "caution": "The crystal's structure or ground state is in some doubt; see the notes after the results.", "values": {"mean_charges_e": {"Ba": 1.21, "Pt": -1.18, "Ga": 0.28}, "mean_basin_volumes_Å3": {"Ba": 23.6, "Pt": 24.2, "Ga": 15.7}}, "structure": {"cell": {"a": 4.44, "b": 6.908, "c": 8.781}, "sites": [["Ba", "2a", 0, 0, 0], ["Pt", "4j", 0.5, 0, 0.3245], ["Ga", "8l", 0, 0.1977, 0.3521]], "relaxed_in": "r²SCAN", "starting_structure": "a calculated one from the Alexandria database"}, "ground_state": {"method": "r²SCAN", "program": "our DFT code", "energy_above_hull_meV_per_atom": 15, "magnetic_order": "none"}, "notes_on_the_results": {"notes": ["The remaining notes are on the crystal's structure and ground state.", "The crystal lies 15 meV per atom above another structure of this formula, one built by analogy with a form of NdPt₂Ga₄, in space group Pnma."]}, "run_times": {"this_property": ["Our DFT code, r²SCAN single point with Bader charges (7 atoms, 720 k-points): 30 s on 4 vCPUs (AMD EPYC)."]}}